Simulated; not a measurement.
{"formula": "SrCo2P4", "space_group": "I4/mmm", "property": "plasma frequency and Fermi velocity", "method": {"name": "r²SCAN", "program": "The DFT code and BoltzTraP2 26.3.1", "known_error": "In our tests on 28 metals, its plasma frequencies missed the measured ones by 13% in the median and were mostly too high, most of all in the magnets Fe and FeSn, at 1.7 and 2.6 times the measured."}, "notes": ["BoltzTraP2 interpolated the bands from 196 irreducible k-points. The sums over the Fermi surface are at 300 K, without spin–orbit coupling. The plasma frequency is Drude's, unscreened. All electrons are taken to have one mean free path λ, which isn't calculated. Correlations that make electrons heavier are left out.", "These are the figures of the magnetic order that is given, and can change much with that order.", "The remaining notes are on the crystal's structure and ground state.", "r²SCAN puts the magnetic metals Cr, Fe and Co too low in energy beside many of their compounds, so one that has been made can seem unstable, most of all where that element is among its competing phases."], "caution": "The crystal's structure or ground state is in some doubt; see the notes after the results.", "values": {"plasma_frequency_eV": 4.02, "rms_fermi_velocity_1e5_m_per_s": 4.77, "resistivity_times_mean_free_path_1e-16_ohm_m2": 15.3, "lowest_plasma_frequency_eV": 3.79, "highest_plasma_frequency_eV": 4.13, "resistivity_times_mean_free_path_along_best_axis_1e-16_ohm_m2": 14.7, "resistivity_times_mean_free_path_along_worst_axis_1e-16_ohm_m2": 16.7, "spin_polarisation_of_current_percent": 9}, "structure": {"cell": {"a": 6.578, "c": 5.333}, "sites": [["Sr", "2a", 0, 0, 0], ["Co", "4d", 0, 0.5, 0.25], ["P", "8j", 0.2575, 0.5, 0]], "relaxed_in": "r²SCAN", "starting_structure": "a calculated one from the Alexandria database"}, "ground_state": {"method": "r²SCAN", "program": "dft", "energy_above_hull_meV_per_atom": 57, "magnetic_order": "ferromagnetic", "kind_of_order_is_decided_in_this_method": false}, "notes_on_the_results": {"notes": ["The plasma frequency is 4.13 eV in the ab plane and 3.79 along c, with a root mean square of 4.02.", "The resistivity times λ is 14.7 × 10⁻¹⁶ Ω m² in the ab plane and 16.7 along c, with a harmonic mean of 15.3.", "The mean plasma frequency is 2.97 eV for the majority spin and 2.72 eV for the minority spin, which add in squares. In these sums the two spins have 0.23 and 0.22 states per eV and atom, with root-mean-square velocities of 4.89 and 4.64 × 10⁵ m/s. With one relaxation time, the current's spin polarisation is 9%, in favour of the majority spin.", "The remaining notes are on the crystal's structure and ground state.", "The magnetic order is undecided, since the lowest states are too close to rank with confidence. DFT often gives a metal weak moments that the real one lacks, so this one's may not be real."]}, "run_times": {"this_property": ["r²SCAN single point with band energies, 3 runs (7 atoms, 768 k-points, spin-polarised): from 11 s (bands at 75 k-points) to 16 s (bands at 320 k-points) on 16 vCPUs (AMD EPYC), summing to 40 s.", "BoltzTraP2, band interpolation and Boltzmann transport, 2 runs (7 atoms, 7 bands): 6 s (75 irreducible k-points) and 6 s (196 irreducible k-points) on 4 vCPUs (AMD EPYC).", "Together these used 11 vCPU-minutes."]}}